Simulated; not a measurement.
{"formula": "KNpTe2", "space_group": "R-3m", "property": "Bader charges", "method": {"name": "r²SCAN+rVV10, with Bader's analysis of the density", "program": "our DFT code", "known_error": "In our tests on over 100 crystals, our DFT code's and VASP's mean charges of an element differed by 0.01 e in the median, and by about 0.3 e at most, in perchlorates, where our DFT code's match a calculation with all the electrons."}, "notes": ["A Bader charge is not an oxidation state: in a salt it's usually smaller, and in an alloy it also counts how the atoms share the space.", "Our own script averages the atoms' charges, and gives any maximum of the density on a bond between two like atoms of a non-metal or metalloid to those atoms.", "The values leave out spin–orbit coupling.", "The remaining notes are on the crystal's structure and ground state.", "A partly filled 5f shell has several states in r²SCAN, and a calculation can end in one that is up to 0.1 eV per atom above the lowest, with another gap and another ranking of the magnetic orders.", "The ground state's moments on neptunium are the spins alone, without the orbital moments that spin–orbit coupling brings. The real moments on neptunium, and their order, may be quite different, or they may vanish.", "The ground state's two gaps alone don't show whether spin–orbit coupling has inverted the bands.", "With moments on an open 5f shell, the gap in r²SCAN+rVV10 was typically one to two thirds of HSE06's in our tests, both without spin–orbit coupling, which may narrow them.", "With spin–orbit coupling a gap in r²SCAN+rVV10 is usually too narrow, unless the bands are inverted, so it needn't be nearer the real one than the gap without.", "r²SCAN+rVV10 can choose the wrong magnetic order, or give one to a crystal that really has none."], "caution": "The crystal's structure or ground state is in some doubt; see the notes after the results.", "values": {"mean_charges_e": {"K": 0.79, "Np": 1.68, "Te": -1.24}, "mean_basin_volumes_Å3": {"K": 22.4, "Np": 24.1, "Te": 50.4}}, "structure": {"cell": {"a": 4.583, "c": 24.282}, "sites": [["K", "3a", 0, 0, 0], ["Np", "3b", 0, 0, 0.5], ["Te", "6c", 0, 0, 0.239]], "relaxed_in": "r²SCAN+rVV10", "starting_structure": "a calculated one from the Alexandria database"}, "ground_state": {"method": "r²SCAN+rVV10", "program": "our DFT code", "energy_above_hull_meV_per_atom": 0, "magnetic_order": "ferromagnetic", "kind_of_order_is_decided_in_this_method": false}, "notes_on_the_results": {"notes": ["The remaining notes are on the crystal's structure and ground state.", "The magnetic order is undecided, since the lowest states are too close to rank with confidence.", "The gap depends on the order: in r²SCAN+rVV10 and on the same k-points, another state, with opposed spins and no net moment, has a gap that is 0.16 eV wider.", "A distortion to a lower symmetry strains the crystal by up to 0.4%, which is averaged out in the structure that is given.", "The magnetic order is in doubt, since the runs that ranked the orders may have filled the orbitals differently."]}, "run_times": {"this_property": ["Our DFT code, r²SCAN+rVV10 single point with Bader charges (4 atoms, 256 k-points, spin-polarised): 2.8 min on 4 vCPUs (Intel Xeon)."]}}